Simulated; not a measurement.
{"formula": "Nb12IrAl3", "space_group": "Pmmm", "property": "optical response and colour of a metal", "method": {"name": "r²SCAN", "program": "dft", "known_error": "In our tests on 21 metals, its reflectance near 633 nm missed the measured one by 4 percentage points in the median, but by 19 to 28 in copper, TiN and AuAl₂, and in an earlier test by 38 in VN."}, "notes": ["The spectrum is that of independent particles, without local fields or spin–orbit coupling. The free electrons' damping isn't calculated, but taken as 0.1 eV. The transitions between bands are smeared by 0.1 eV, and their lifetimes, which would smooth peaks and dips, are left out.", "A reflectance is a flat surface's at normal incidence, and the colour is that of its mirror reflection in daylight. They and ε are means over polarisations. The film is free-standing and has that mean ε, and the sunlight is AM1.5G. The sphere is far smaller than the wavelength, and a value for a range is a mean over photon energy.", "The lowest plasmon is taken as the first energy at which ε₁ rises through zero with an ε₂ under 2, or under 5 if that zero is sharp. The strongest peak of energy loss can lie far higher. Over 8 eV ε₁ often grazes zero, so the plasmon can be many eV wide, and another zero could have counted. Its energy hasn't been tested against measurement."], "values": {"unscreened_plasma_energy_of_free_electrons_eV": 2.98, "least_unscreened_plasma_energy_over_polarisations_eV": 2.7, "polarisation_of_plasmon_and_onset": "along b", "lowest_plasmon_eV": 19.73, "interband_onset_eV": null, "reflectance_percent": {"450 nm": 59, "550 nm": 63, "633 nm": 65, "650 nm": 65}, "permittivity_at_633_nm": {"ε1": -6.5, "ε2": 33}, "interband_ε2": {"0.5 eV": 134, "0.75 eV": 69, "1 eV": 54, "1.25 eV": 46, "1.5 eV": 39, "2 eV": 32, "3 eV": 19, "5 eV": 11}, "plasmonic_quality_−ε1/ε2_at_633_nm": 0.2, "colour_CIELAB": {"L*": 84, "a*": 0, "b*": 4, "C*": 4}, "sunlight_absorbed_by_an_opaque_piece_percent": 34, "daylight_through_a_10_nm_film_percent": 15, "width_of_hyperbolic_range_eV": 0.0, "absorption_of_a_small_sphere_in_water_um2_per_um3": {"400 to 700 nm": 11, "700 to 1350 nm": 3.4}, "mean_interband_ε2_from_800_to_2500_nm": 61}, "structure": {"cell": {"a": 5.165, "b": 5.166, "c": 10.373}, "sites": [["Nb", "2m", 0, 0.2537, 0], ["Nb", "2n", 0, 0.2456, 0.5], ["Nb", "2s", 0.5, 0, 0.1192], ["Nb", "2s", 0.5, 0, 0.3707], ["Nb", "4x", 0.2523, 0.5, 0.2471], ["Ir", "1f", 0.5, 0.5, 0], ["Al", "1h", 0.5, 0.5, 0.5], ["Al", "2q", 0, 0, 0.252]], "relaxed_in": "r²SCAN", "starting_structure": "a calculated one from the Alexandria database"}, "ground_state": {"method": "r²SCAN", "program": "dft", "energy_above_hull_meV_per_atom": 10, "magnetic_order": "none"}, "notes_on_the_results": {"notes": ["The free electrons' plasma energy is 2.98 eV (3.0 along a, 3.2 along b and 2.7 along c). The plasmon is given for light polarised along b, where the crystal conducts best. With the transitions between bands, the lowest plasmon lies at 19.73 eV, where that polarisation's ε₁ rises through zero and ε₂, with the free electrons' part, is 0.60.", "For light polarised along b, the ε₂ of the transitions between bands is already over 1 at 0.3 eV, the lowest energy that is looked at, so no onset is given. A clear window, in which it stays under 1 just above the plasmon, is looked for only where the plasmon lies under 5 eV.", "The absorption of a small sphere of it in water has no strong, clear peak between 0.5 and 5 eV, but rises to 48 μm² per μm³ by 5 eV. The sphere's plasmon needs ε₁ near −3.5 and a small ε₂."]}, "run_times": {"this_property": ["r²SCAN single point with independent-particle optics (16 atoms, 216 k-points, 240 bands, k·p interpolation between the k-points): 3.8 min on 4 vCPUs (AMD EPYC)."]}}